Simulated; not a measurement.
{"formula": "V0.25Ga1.75O3", "space_group": "R-3c", "property": "random alloy", "of": {"alloy": "(V1-xGax)2O3", "x": 0.875}, "method": {"name": "r²SCAN+U (U = 1 eV on V) on a special quasirandom cell of 60 atoms, at 0 K and without the entropy of mixing; the gap is HSE06's without spin–orbit coupling, from that cell's highest filled level to its lowest empty one", "program": "The DFT code, and icet 4.0 for the arrangement", "known_error": "In our tests on seven magnetic oxides of Ti or V, HSE06's gap was 0.9 to 2.2 eV wider than the measured one."}, "notes": ["The gap is that of one small arrangement, whose outermost levels may lie on a few atoms, so it can differ in a larger cell.", "r²SCAN+U can choose the wrong magnetic order for an end member, or give one to a crystal that really has none.", "The cell holds only 3 V atoms, so it is a rough stand-in for a random alloy.", "The distances are means over each shared site's 6 nearest atoms.", "The formation energy is relative to α-Ga, V's fitted energy and O₂'s fitted energy."], "values": {"band_gap_eV": 3.08, "mixing_energy_meV_per_atom": 8.8, "interaction_parameter_eV_per_shared_site": 0.201, "formation_energy_eV_per_atom": -2.194, "net_spin_moment_μB_per_atom": null, "mean_sizes_of_spin_moments_in_atomic_spheres_μB": {"V": 1.52}, "density_g_per_cm3": 6.24, "volume_Å3_per_atom": 9.73, "volume_above_vegards_law_percent": 0.2, "mean_nearest_neighbour_distances_Å": {"V–O": 2.02, "Ga–O": 2.0}}, "structure": {"cell": {"a": 4.999, "c": 13.479}, "sites": [[{"V": 0.125, "Ga": 0.875}, "12c", 0, 0, 0.1449], ["O", "18e", 0.3038, 0, 0.25]], "relaxed_in": "r²SCAN+U", "starting_structure": "one between the relaxed V2O3 and Ga2O3, both begun in the structure of V2O3, which is a measured one from the Crystallography Open Database"}, "ground_state": {"method": "r²SCAN+U", "program": "dft", "energy_above_hull_meV_per_atom": 27}, "notes_on_the_results": {"notes": ["Among measured and predicted phases the hull is of Ga2O3 (C2/m) and GaVO3 (C2/c), and lies 18 meV per atom below the end members in this structure, from which the mixing energy is taken.", "The cell's spins were started in the antiferromagnetic order that was found for V2O3, with its ions' orbitals filled as in the end members. No other start was tried, so a lower state may exist, and a real alloy's spins may be disordered. The mixing energy is taken from each end member's own lowest state, which for Ga2O3 has no moments.", "The cell's net moment of 0.03 μB per atom doesn't count as a value, since it depends on how this one arrangement shares the atoms between the two directions of spin.", "The structure is the supercell's average, in V2O3's symmetry, and the atoms lie up to 0.04 Å from its sites. A learned potential took the relaxation's first steps, and DFT finished it."]}, "run_times": {"this_property": ["r²SCAN+U single point, 13 runs: from 5 s (10 atoms, 320 k-points, light settings) to 16 s (10 atoms, 108 k-points, spin-polarised) on 4 vCPUs, summing to 2.4 min.", "r²SCAN+U single point, 12 runs (spin-polarised): from 6 s (20 atoms, 200 k-points, light settings) to 26 s (20 atoms, 160 k-points, light settings) on 16 vCPUs, summing to 2.5 min.", "r²SCAN+U search for the lowest filling of the orbitals, 3 runs (spin-polarised, light settings): from 11 s (20 atoms, 18 k-points) to 63 s (10 atoms, 3×3×3 k-mesh) on 4 vCPUs, summing to 97 s.", "r²SCAN+U relaxation (10 atoms, 432 k-points, spin-polarised, 5 steps): 16 s on 4 vCPUs (Intel Xeon 6975P-C).", "r²SCAN+U relaxation, 4 runs (spin-polarised): from 18 s (20 atoms, 90 k-points, 10 steps) to 31 s (20 atoms, 90 k-points, 12 steps) on 16 vCPUs (AMD EPYC), summing to 98 s.", "r²SCAN+U single point with band energies, 5 runs (20 atoms, 200 k-points, spin-polarised): from 7 s (bands at 8 k-points) to 27 s (bands at 198 k-points) on 16 vCPUs (AMD EPYC), summing to 78 s.", "The learned potential PET-MAD, first guess at the structure, which DFT may not use (20 atoms): 14 s on 4 vCPUs (AMD EPYC).", "r²SCAN single point, 3 runs: from 13 s (10 atoms, 384 k-points) to 19 s (20 atoms, 60 k-points, spin-polarised) on 4 vCPUs (AMD EPYC), summing to 49 s.", "r²SCAN single point (20 atoms, 200 k-points): 9 s on 16 vCPUs (AMD EPYC).", "r²SCAN relaxation, 2 runs (20 atoms): 7 s (36 k-points, 2 steps) and 8 s (60 k-points, 5 steps) on 16 vCPUs (AMD EPYC).", "r²SCAN relaxation (20 atoms, 48 k-points, 8 steps): 21 s on 4 vCPUs (AMD EPYC).", "r²SCAN single point with band energies (10 atoms, 384 k-points, bands at 199 k-points): 10 s on 16 vCPUs (AMD EPYC).", "r²SCAN single point with band energies, 2 runs (10 atoms, 384 k-points): 14 s (bands at 32 k-points) and 14 s (bands at 27 k-points) on 4 vCPUs (AMD EPYC).", "The learned potential PET-OMat, relaxations of the shaken end members, with the choice of their supercell (60 atoms): 35 s on 4 vCPUs (AMD EPYC).", "icet and the learned potential PET-OMat, search for a special quasirandom structure, and its relaxation to start DFT from (60 atoms): 35 s on 4 vCPUs (AMD EPYC).", "r²SCAN+U relaxation (60 atoms, 36 k-points, spin-polarised, 4 steps): 2.7 min on 16 vCPUs (AMD EPYC).", "r²SCAN+U single point (60 atoms, 72 k-points, spin-polarised): 4.8 min on 16 vCPUs (AMD EPYC).", "r²SCAN+U single point with band energies, 2 runs (60 atoms, 72 k-points, spin-polarised): 5.3 min (bands at 60 k-points) and 5.8 min (bands at 86 k-points) on 16 vCPUs (AMD EPYC).", "HSE06 single point with band energies (60 atoms, 12 k-points, bands at 3 k-points, spin-polarised): 3.1 min on 32 vCPUs (AMD EPYC).", "Together these used 8.7 vCPU-hours.", "Its runs, timed or not, include those on its pure end members."]}}